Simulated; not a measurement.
{"material": "amorphous Tm₂Zr₂O₇ on 4H-SiC", "family": "amorphous insulators on GaN and silicon carbide", "design": {"channel": "4H-SiC", "host": "Zr", "guest": "Tm", "share": 0.5, "nitrogen": 0}, "what": "one cell of amorphous Tm₂Zr₂O₇", "formula": "Tm18Zr18O63", "method": "Quenched from the melt with the learned potential PET-MAD, which also gave the vibrations, and relaxed with its cell in r²SCAN (our DFT code). The gap with vibrations is from one snapshot, so its difference from the gap at rest is noisy. A gap is at Γ. It passes over one filled level for every 20 anions, and up to as many empty ones that are spread over fewer than ten atoms. The optical permittivity is from r²SCAN in VASP.", "check_against_measurements": {"summary": "Barriers for holes were compared with 18 photoemission values from three groups, mostly of simple oxides on GaN. A change of insulator within one group's values was 0.63 eV off, against 1.03 eV for predicting no change, but among the metal oxides alone it was hardly better than predicting no change. Barriers for electrons failed the same check (1.6 eV off, no better than no change), and oxynitrides, the interface's own dipole and the other properties are unchecked.", "properties": {"barrier for holes": {"bar": "missed, with an error in a change of 0.63 eV, where 0.5 was allowed and predicting no change gives 1.03", "least_change_taken_as_resolved": "0.65 eV"}}, "failed": {"barrier for electrons": "an error in a change of 1.63 eV, against a bar of 0.50 and 1.60 for predicting no change"}}, "known_limit": "Against 12 measured cases on GaN and SiC, ten of this method's conduction edges were within about 0.8 eV, as often high as low. MgO's was about 3 eV too low, and that of an oxide of Al and Ti 1.5 eV too high. So a change in the barrier for electrons between insulators was no better than predicting none. Where our DFT code holds a lanthanide's 4f shell in the core, it uses pslibrary's PAW files with an added f projector. That projector was set by agreement with VASP, so a repeat in VASP isn't wholly independent.", "caveats": ["The learned potential treated Tm as Lu. DFT has Tm with its 4f shell in the core, so the edges leave out any 4f levels.", "By our own rule, a cell is partly crystallised if its cations' strongest Bragg peak is over half a perfect crystal's. Glassy ones have 0.15 to 0.4 of it, and some lie between.", "The hybrid's gaps of these glasses can miss those of real films by about 2 eV either way. Silica's is 9.9 eV against a measured 8.9 (Afanas'ev and Stesmans, 2000), and MgO's barriers on GaN are 2.3 eV for holes and 0.1 for electrons, against a measured 1.2 and 2.8 (Supardan and colleagues, 2019)."], "quench_ps": 14.1, "partly_crystallised": false, "density_g_cm3": 7.44, "optical_permittivity_zz": 4.323, "gap_ev": {"r2scan": 4.327, "hse06": 5.377, "dielectric_dependent_pbe0": 5.967, "dielectric_dependent_pbe0_with_vibrations": 5.6}, "cations": {"Tm": {"anions_around": 6.833, "median_bond_angstrom": 2.265}, "Zr": {"anions_around": 6.611, "median_bond_angstrom": 2.139}}, "largest_force_left_ev_angstrom": 0.05, "structure_from_learned_potential": {"lattice_angstrom": [[10.858, 0.0, 0.0], [0.0, 10.858, 0.0], [0.0, 0.0, 10.858]], "sites_fractional": [["Zr", 0.4753, 0.5743, 0.423], ["Zr", 0.6208, 0.6163, 0.0873], ["O", 0.3108, 0.6241, 0.8275], ["Tm", 0.7182, 0.8945, 0.1872], ["Tm", 0.6656, 0.0738, 0.4845], ["O", 0.3439, 0.0803, 0.8553], ["Zr", 0.2065, 0.0688, 0.2083], ["Tm", 0.5018, 0.5768, 0.7872], ["O", 0.7439, 0.5527, 0.2183], ["O", 0.0619, 0.8107, 0.8548], ["Zr", 0.9238, 0.464, 0.9131], ["O", 0.8914, 0.5719, 0.555], ["O", 0.6092, 0.013, 0.0369], ["Tm", 0.9306, 0.1548, 0.0842], ["O", 0.9979, 0.3349, 0.0242], ["O", 0.4313, 0.391, 0.411], ["O", 0.3529, 0.1883, 0.2635], ["Zr", 0.7361, 0.6872, 0.4901], ["O", 0.0507, 0.0848, 0.7618], ["O", 0.3831, 0.9812, 0.1609], ["Tm", 0.4565, 0.8802, 0.3387], ["Zr", 0.2355, 0.4939, 0.7085], ["O", 0.0775, 0.5643, 0.8132], ["O", 0.9688, 0.4824, 0.2667], ["O", 0.5649, 0.1877, 0.7675], ["O", 0.2738, 0.8273, 0.9798], ["O", 0.827, 0.7786, 0.3292], ["O", 0.5126, 0.4899, 0.0017], ["Tm", 0.6227, 0.3451, 0.9113], ["O", 0.2037, 0.4873, 0.3247], ["Zr", 0.6786, 0.0715, 0.8591], ["O", 0.4845, 0.975, 0.5126], ["Tm", 0.2135, 0.7072, 0.2496], ["O", 0.8197, 0.8039, 0.6126], ["Tm", 0.2659, 0.28, 0.4258], ["Zr", 0.1761, 0.6723, 0.9485], ["Zr", 0.6926, 0.804, 0.7625], ["Zr", 0.0579, 0.2447, 0.672], ["O", 0.8609, 0.9713, 0.079], ["Tm", 0.9949, 0.8853, 0.3693], ["O", 0.4074, 0.394, 0.7867], ["O", 0.2615, 0.3416, 0.0746], ["Zr", 0.9118, 0.6472, 0.2044], ["Zr", 0.053, 0.5113, 0.4433], ["Tm", 0.9829, 0.7001, 0.6879], ["Zr", 0.1175, 0.4203, 0.1527], ["O", 0.8442, 0.224, 0.2465], ["O", 0.1363, 0.0792, 0.0401], ["O", 0.5508, 0.7889, 0.1515], ["O", 0.7702, 0.2074, 0.9442], ["O", 0.5859, 0.742, 0.4032], ["O", 0.6133, 0.6856, 0.6495], ["O", 0.3697, 0.1957, 0.589], ["O", 0.024, 0.0473, 0.264], ["O", 0.6698, 0.2696, 0.5037], ["O", 0.0511, 0.6871, 0.3553], ["Zr", 0.9134, 0.8261, 0.973], ["Tm", 0.9047, 0.9956, 0.6477], ["O", 0.1161, 0.2564, 0.2716], ["O", 0.6082, 0.0164, 0.2977], ["Zr", 0.4276, 0.0394, 0.6847], ["O", 0.1509, 0.6317, 0.587], ["O", 0.4046, 0.5342, 0.6037], ["O", 0.0439, 0.8663, 0.5641], ["O", 0.5906, 0.2898, 0.227], ["O", 0.495, 0.563, 0.2358], ["O", 0.7032, 0.0089, 0.6652], ["O", 0.2327, 0.5827, 0.1016], ["O", 0.9225, 0.3811, 0.7406], ["O", 0.1104, 0.1614, 0.5067], ["O", 0.7875, 0.7357, 0.0793], ["O", 0.5433, 0.9285, 0.8112], ["O", 0.5838, 0.7159, 0.9107], ["O", 0.8593, 0.0211, 0.4428], ["O", 0.9139, 0.365, 0.4481], ["O", 0.6524, 0.4283, 0.7239], ["O", 0.7539, 0.484, 0.9715], ["Tm", 0.32, 0.2648, 0.906], ["Tm", 0.7392, 0.3798, 0.3108], ["O", 0.4838, 0.2421, 0.0209], ["O", 0.1715, 0.3337, 0.7933], ["O", 0.8839, 0.1967, 0.6037], ["O", 0.1519, 0.393, 0.5594], ["Tm", 0.5016, 0.3389, 0.6094], ["O", 0.3455, 0.7157, 0.3998], ["Tm", 0.2287, 0.8113, 0.5394], ["Tm", 0.464, 0.8741, 0.9913], ["Zr", 0.9599, 0.1819, 0.3917], ["Tm", 0.1835, 0.9744, 0.8649], ["O", 0.0041, 0.5765, 0.0409], ["O", 0.6656, 0.5094, 0.47], ["O", 0.0393, 0.7853, 0.1309], ["O", 0.8405, 0.6991, 0.8363], ["Tm", 0.4271, 0.3934, 0.1727], ["O", 0.2138, 0.9043, 0.3368], ["O", 0.288, 0.916, 0.6882], ["Zr", 0.5159, 0.128, 0.166], ["Zr", 0.7954, 0.384, 0.602], ["O", 0.8244, 0.9406, 0.8426]]}, "structure_after_r2scan": {"lattice_angstrom": [[10.938, 0.09, 0.133], [0.09, 11.003, 0.315], [0.133, 0.315, 10.565]], "sites_fractional": [["Zr", 0.4727, 0.5752, 0.4213], ["Zr", 0.6212, 0.6179, 0.0874], ["O", 0.3109, 0.6267, 0.8198], ["Tm", 0.7173, 0.8973, 0.1726], ["Tm", 0.6731, 0.0754, 0.4767], ["O", 0.3548, 0.0544, 0.8673], ["Zr", 0.2093, 0.0798, 0.206], ["Tm", 0.5, 0.573, 0.7916], ["O", 0.7438, 0.5658, 0.238], ["O", 0.0697, 0.805, 0.8479], ["Zr", 0.9149, 0.4848, 0.9163], ["O", 0.8925, 0.5705, 0.5452], ["O", 0.6078, 0.0185, 0.0268], ["Tm", 0.9276, 0.1616, 0.0733], ["O", 0.9908, 0.3491, 0.0293], ["O", 0.434, 0.3886, 0.4139], ["O", 0.3571, 0.1924, 0.2631], ["Zr", 0.7362, 0.6799, 0.4905], ["O", 0.0512, 0.0833, 0.7706], ["O", 0.3852, 0.9873, 0.1623], ["Tm", 0.4648, 0.8784, 0.3373], ["Zr", 0.2346, 0.4833, 0.7143], ["O", 0.0838, 0.5591, 0.8178], ["O", 0.9683, 0.4812, 0.2788], ["O", 0.5652, 0.1791, 0.7538], ["O", 0.2687, 0.8178, 0.007], ["O", 0.8264, 0.7863, 0.3283], ["O", 0.5111, 0.494, 0.9978], ["Tm", 0.6267, 0.3422, 0.9329], ["O", 0.2042, 0.4547, 0.3271], ["Zr", 0.6892, 0.0743, 0.8407], ["O", 0.4908, 0.9735, 0.5099], ["Tm", 0.2158, 0.7455, 0.2184], ["O", 0.822, 0.7976, 0.604], ["Tm", 0.2663, 0.2775, 0.4305], ["Zr", 0.1798, 0.6664, 0.9424], ["Zr", 0.6963, 0.8021, 0.7596], ["Zr", 0.0399, 0.2518, 0.679], ["O", 0.8668, 0.9739, 0.0661], ["Tm", 0.9918, 0.8889, 0.3604], ["O", 0.3899, 0.3879, 0.7886], ["O", 0.2546, 0.3513, 0.0654], ["Zr", 0.9115, 0.6492, 0.2146], ["Zr", 0.0629, 0.5102, 0.4463], ["Tm", 0.983, 0.6939, 0.6783], ["Zr", 0.1133, 0.4269, 0.1524], ["O", 0.8443, 0.2389, 0.2444], ["O", 0.1573, 0.0993, 0.0278], ["O", 0.5504, 0.7941, 0.1515], ["O", 0.7691, 0.2018, 0.9449], ["O", 0.5823, 0.7338, 0.4049], ["O", 0.6206, 0.6808, 0.6553], ["O", 0.3692, 0.1925, 0.594], ["O", 0.0215, 0.0542, 0.2465], ["O", 0.6749, 0.2683, 0.4975], ["O", 0.0607, 0.6866, 0.346], ["Zr", 0.9191, 0.8224, 0.971], ["Tm", 0.9159, 0.9967, 0.6476], ["O", 0.1224, 0.2485, 0.269], ["O", 0.6163, 0.0183, 0.2911], ["Zr", 0.4297, 0.0328, 0.682], ["O", 0.1527, 0.6264, 0.5819], ["O", 0.4064, 0.5367, 0.6031], ["O", 0.0466, 0.8619, 0.5606], ["O", 0.5909, 0.297, 0.2016], ["O", 0.4978, 0.5585, 0.2309], ["O", 0.711, 0.9956, 0.6544], ["O", 0.2275, 0.5845, 0.111], ["O", 0.915, 0.3999, 0.7487], ["O", 0.0969, 0.1596, 0.5188], ["O", 0.7871, 0.7377, 0.0768], ["O", 0.5538, 0.928, 0.8051], ["O", 0.5819, 0.7158, 0.9109], ["O", 0.871, 0.0357, 0.4454], ["O", 0.9362, 0.3476, 0.4817], ["O", 0.6437, 0.4197, 0.7373], ["O", 0.748, 0.4831, 0.995], ["Tm", 0.3022, 0.2428, 0.9108], ["Tm", 0.7201, 0.379, 0.3104], ["O", 0.4704, 0.2424, 0.0134], ["O", 0.158, 0.3218, 0.7993], ["O", 0.8547, 0.1949, 0.6673], ["O", 0.159, 0.3888, 0.5684], ["Tm", 0.4995, 0.3356, 0.6132], ["O", 0.3436, 0.7195, 0.3831], ["Tm", 0.2301, 0.8079, 0.5357], ["Tm", 0.4612, 0.8858, 0.9875], ["Zr", 0.9703, 0.1893, 0.3775], ["Tm", 0.1841, 0.9686, 0.864], ["O", 0.003, 0.589, 0.0456], ["O", 0.6613, 0.5024, 0.4815], ["O", 0.0325, 0.799, 0.1326], ["O", 0.8503, 0.6841, 0.8386], ["Tm", 0.4151, 0.399, 0.1678], ["O", 0.2054, 0.9155, 0.3357], ["O", 0.2868, 0.9149, 0.6858], ["Zr", 0.5152, 0.1314, 0.1611], ["Zr", 0.7892, 0.38, 0.6117], ["O", 0.8278, 0.9283, 0.8348]]}, "run_times": ["r²SCAN and HSE06 on the channel's crystal in our DFT code (8 atoms): 8 s on 16 vCPUs (Intel Xeon).", "melt, quench and vibrations of the glass with PET-MAD, 6 runs (99 atoms): 1,670 to 2,918 s each on 4 vCPUs (AMD EPYC).", "r²SCAN relaxation of the glass in our DFT code, 6 runs (99 atoms): 183 to 758 s each on 16 vCPUs (Intel Xeon).", "levels of the glass in our DFT code, once with HSE06 and twice with dielectric-dependent PBE0, 6 runs (99 atoms): 247 to 426 s each on 16 vCPUs (Intel Xeon).", "melt and quench of the insulator on the channel with PET-MAD, 10 runs (268 atoms): 1,160 to 2,549 s each on 16 vCPUs (AMD EPYC).", "r²SCAN relaxation of the stack in our DFT code, 10 runs (364 atoms): 274 to 858 s each on 16 vCPUs (Intel Xeon)."]}